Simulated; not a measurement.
{"formula": "ZnW2O6", "space_group": "Cc", "property": "magnetic ground state among collinear orders", "method": {"name": "r²SCAN+U (U = 3 eV on W)", "program": "dft", "known_error": "On oxides and halides with a U in our tests, it told rightly whether a magnet has a net moment or is an antiferromagnet in 158 of 184, missed measured ordered moments by 0.3 μB on average, and gave an order to 10 of 11 that really have none. Its competing phases and elements may have used one too. Put on one zero, their energies agreed within 0.13 meV per atom in nine of ten, but about one magnetic run in fifty ended in another state."}, "notes": ["The moments are spins alone, and a site's is that within a sphere whose radius is about 0.4 of its atom's shortest bond. That holds only a third to three quarters of a 4d or 5d ion's spin.", "A label such as W3 counts that element's sites, in the structure's order.", "The values with spin–orbit coupling rest on a further run, with no atom moved and the spins started along c. All the others leave it out.", "The gap in r²SCAN+U may be too narrow, but a U on Mo or W can also open a gap in a crystal that is really a metal.", "The magnetic orders were compared without spin–orbit coupling, which is strong on W, and can change which is lowest.", "A U can give moments to a compound with one d electron that really has none, as it does the metal SrVO₃, and VO₂, whose ions really pair.", "With a U, an order of the d orbitals can distort a crystal far more than it really does."], "caution": "Some of these results are doubtful; see the notes after them.", "values": {"magnetic_order": "ferrimagnetic", "kind_of_order_is_decided_in_this_method": true, "net_moment_μB_per_formula_unit": 1.0, "magnetisation_T": 0.11, "site_moments_μB": {"W3": 0.42, "W4": -0.34, "W2": 0.42, "W1": 0.42, "O10": -0.06}, "with_spin_orbit": {"sizes_of_spin_moments_μB": {"W": 0.38}, "net_spin_moment_μB_per_formula_unit": 0.96}, "without_it_on_the_same_k_points": {"sizes_of_spin_moments_μB": {"W": 0.4}, "net_spin_moment_μB_per_formula_unit": 1.0}, "list_of_orders_from_another_structure_or_filling": [{"order": "the ground state's order (spins opposed in half of the W–W pairs at 3.64 Å, half at 3.79 Å and half at 5.06 Å)", "energy_meV_per_magnetic_atom": -15.9}, {"order": "spins opposed in all of the W–W pairs at 3.64 Å, all at 3.79 Å and none at 5.06 Å", "energy_meV_per_magnetic_atom": -1.8}, {"order": "parallel spins (0.5 μB on W)", "energy_meV_per_magnetic_atom": 0}, {"order": "spins opposed in all of the W–W pairs at 3.64 Å, 1/5 at 3.79 Å and none at 5.06 Å", "energy_meV_per_magnetic_atom": 5.9}]}, "structure": {"cell": {"a": 10.15, "b": 11.252, "c": 8.978, "beta": 123.74}, "sites": [["Zn", "4a", 0, 0.1228, 0], ["Zn", "4a", 0.0006, 0.3758, 0.501], ["W", "4a", 0.1022, 0.1296, 0.7409], ["W", "4a", 0.11, 0.3798, 0.2476], ["W", "4a", 0.3559, 0.1254, 0.2555], ["W", "4a", 0.3664, 0.3739, 0.7591], ["O", "4a", 0.0054, 0.4878, 0.3122], ["O", "4a", 0.0061, 0.2376, 0.8207], ["O", "4a", 0.1792, 0.2632, 0.6792], ["O", "4a", 0.1815, 0.2425, 0.1854], ["O", "4a", 0.1845, 0.4886, 0.6801], ["O", "4a", 0.1858, 0.005, 0.1901], ["O", "4a", 0.3085, 0.3733, 0.4961], ["O", "4a", 0.3125, 0.124, 0.0122], ["O", "4a", 0.42, 0.3743, 0.0023], ["O", "4a", 0.4261, 0.1222, 0.4923], ["O", "4a", 0.4917, 0.2391, 0.8108], ["O", "4a", 0.4958, 0.491, 0.3177]], "relaxed_in": "r²SCAN+U (U = 3 eV on W)", "starting_structure": "a calculated one from the Alexandria database"}, "ground_state": {"method": "r²SCAN+U", "program": "dft", "energy_above_hull_meV_per_atom": 105}, "notes_on_the_results": {"notes": ["By their coarse meshes of k-points, the list's energies can be several meV off.", "The runs in the list of orders had another structure, spin state or filling of the orbitals than the ground state, so their energies don't measure the coupling of its spins.", "The crystal's relaxation began in space group Pmn2_1 with 18 atoms in the primitive cell, and didn't keep that symmetry.", "One compound that might be among its lowest competing phases, W₈O₂₁ (from the Materials Project, space group Pbam, with 116 atoms in its primitive cell), went uncalculated, so the energy above the hull may be too low.", "Spins are opposed in all of the W1–W4 pairs at 3.60 Å and in none of the W2–W3 pairs at 3.68 Å. The pairs that O bridges at over 140° are W–O–W at 3.68 Å (148°), all parallel; and W–O–W at 3.77 Å (146 to 148°) and 3.81 Å (148 to 153°), half opposed.", "This is the lowest state found from 24 collinear starts. The list's distances and energies, per W, are from rougher runs with fewer k-points, on one structure close to the final one. With the two compared states relaxed and with the full k-points, this state lies 31 meV per W below parallel spins. The list leaves out further states, from +31 up. In the list, the state at 0 is a metal.", "Parallel spins gain 48 meV per W by a distortion that changes the crystal's symmetry, to which an opposed order led, and the comparison allows for that.", "The electrons with a U may settle in several states, and this is the lowest that a search found in this cell. The orbitals with a U have less symmetry than the starting structure, and the atoms were free to follow."]}}